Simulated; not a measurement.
{"formula": "FeNiPt2", "space_group": "P4/mmm", "property": "relaxed structure and formation energy", "method": {"name": "r²SCAN", "program": "our DFT code", "known_error": "On magnetic metals in our tests, it missed measured formation enthalpies by 0.08 eV per atom and volumes by 2% on average. Its competing phases and elements may have used any of our builds. Put on one zero, their energies agreed within 0.13 meV per atom in nine of ten, but about one magnetic run in fifty ended in another state."}, "notes": ["A learned potential took the relaxation's first steps, and DFT finished it. No distortion of lower symmetry was looked for, except any that an order of spins or orbitals brings, so the crystal may be unstable against one.", "The values with spin–orbit coupling rest on a further run, with no atom moved and the spins started along c. All the others leave it out. In our tests on six compounds, our DFT code and VASP differed by 0.01 eV per atom on average in the coupling's effect on the formation energy.", "The hull is built from a list of measured and predicted phases of these elements, in the same method. Most of those were relaxed by a learned potential and then loosely by DFT, which in a few left the potential's cell as it was.", "In our tests the cohesive energies of 22 transition metals missed by 0.4 eV per atom on average, and a compound carries its elements' errors in proportion.", "The states at the Fermi level are averaged over about 0.1 eV.", "A crystal with this formula and space group has been made, but this one began from another, predicted structure, and needn't have the same arrangement of atoms.", "The formation energy is relative to ferromagnetic bcc Fe, ferromagnetic fcc Ni and fcc Pt.", "The relaxed crystal is itself among the listed phases, one from the Materials Project.", "r²SCAN puts the magnetic metals Cr, Fe and Co too low in energy beside many of their compounds, so one that has been made can seem unstable, most of all where that element is among its competing phases. In our tests, the formation energies of CoSb, Co₂P, Zr₂Co, HfCo₂, FeGe, FeSi and Cr₃Si lay about 0.1 to 0.2 eV per atom above measured ones, but those of Pt's alloys with Cr or Fe (CrPt₃, FePt, FePt₃ and Fe₃Pt) lay about as far below.", "r²SCAN can give a metal moments that are too large, or that the real one lacks, and can choose the wrong order."], "structure": {"cell": {"a": 2.715, "c": 7.335}, "sites": [["Fe", "1a", 0, 0, 0], ["Ni", "1b", 0, 0, 0.5], ["Pt", "2h", 0.5, 0.5, 0.2532]], "relaxed_in": "r²SCAN", "before_relaxation": {"source": "a calculated one from the Alexandria database", "space_group": "P4/mmm", "cell": {"a": 2.715, "c": 7.462}, "sites": [["Fe", "1a", 0, 0, 0], ["Ni", "1b", 0, 0, 0.5], ["Pt", "2h", 0.5, 0.5, 0.2504]]}}, "values": {"formation_energy_eV_per_atom": -0.234, "energy_above_hull_meV_per_atom": 71, "cohesive_energy_eV_per_atom": 5.4, "band_gap_eV": 0.0, "states_at_fermi_level_per_eV_per_atom": 0.98, "unenhanced_sommerfeld_coefficient_mJ_per_K2_per_mol_of_atoms": 2.3, "density_g_per_cm3": 15.51, "volume_Å3_per_atom": 13.51, "magnetic_order": "ferromagnetic", "kind_of_order_is_decided_in_this_method": true, "net_moment_μB_per_formula_unit": 4.83, "formation_energy_with_spin_orbit_eV_per_atom": -0.223, "band_gap_with_spin_orbit_eV": 0.0, "states_at_fermi_level_with_spin_orbit_per_eV_per_atom": 0.97, "dimensions_of_bonding": 3, "is_polar": false, "nearest_neighbours_Å": {"Ni–Pt": 2.64, "Fe–Pt": 2.67}, "neighbours": {"Fe": "8 Pt at 2.67 Å and 4 Fe at 2.71 Å [cuboctahedron]", "Ni": "8 Pt at 2.64 Å and 4 Ni at 2.71 Å [cuboctahedron]", "Pt": "4 Ni at 2.64 Å, 4 Fe at 2.67 Å and 4 Pt at 2.71 Å [cuboctahedron]"}, "shortest_distances_of_other_pairs_Å": {"Fe–Ni": 3.67}, "lowest_mixture_of_other_formulas": [{"formula": "Fe2Ni3Pt3", "space_group": "Pmmm", "share_of_atoms": 0.5, "formation_energy_eV_per_atom": -0.266, "structure_is_from": "Alexandria"}, {"formula": "Fe2NiPt5", "space_group": "Pbam", "share_of_atoms": 0.5, "formation_energy_eV_per_atom": -0.294, "structure_is_from": "Alexandria"}], "energy_above_that_mixture_meV_per_atom": 46}, "measured": ["Measured: density 15.39 g/cm³ (ferronickelplatinum).", "Measured: density 15.39 g/cm³ (ferronickelplatinum, calculated from X-ray cell)."], "notes_on_the_results": {"notes": ["The crystal lies 71 meV per atom above another structure of this formula, one from the Materials Project in space group P4/mmm too but with its atoms arranged differently. That structure has a formation energy of −0.305 eV per atom and 13.5 Å³ per atom, and is listed with 4 atoms in its primitive cell. On its own mesh of k-points, that structure's gap is zero in r²SCAN."]}, "run_times": {"relaxation_and_ground_state": ["The learned potential PET-OMat, first guess at the structure, which DFT may not use (4 atoms): 7 s on 4 vCPUs (AMD EPYC).", "Our DFT code, r²SCAN single point, 14 runs: from 9 s (4 atoms, 800 k-points, light settings) to 2.1 min (16 atoms, 200 k-points, spin-polarised, light settings) on 4 vCPUs (Intel Xeon), summing to 7.1 min.", "Our DFT code, r²SCAN single point, 5 runs (spin-polarised): from 26 s (8 atoms, 2,304 k-points) to 3.2 min (16 atoms, 384 k-points, light settings) on 16 vCPUs (Intel Xeon), summing to 6.6 min.", "Our DFT code, r²SCAN relaxation (4 atoms, 726 k-points, spin-polarised, 5 steps): 20 s on 4 vCPUs (Intel Xeon).", "Our DFT code, r²SCAN relaxation, 7 runs (spin-polarised): from 13 s (8 atoms, 392 k-points, 5 steps) to 64 s (16 atoms, 1,152 k-points, 4 steps) on 16 vCPUs, summing to 3.4 min.", "Our DFT code, r²SCAN single point with band energies (4 atoms, 4,608 k-points, bands at 355 k-points, spin-polarised): 29 s on 16 vCPUs (Intel Xeon).", "Our DFT code, r²SCAN single point with density of states (4 atoms, 3,200 k-points, spin-polarised): 17 s on 16 vCPUs (Intel Xeon).", "Our DFT code, r²SCAN+SOC single point with density of states (4 atoms, 3,200 k-points): 46 s on 16 vCPUs (Intel Xeon).", "Together these used 3.6 vCPU-hours."]}}